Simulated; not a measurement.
{"formula": "Rb2KPaF8", "space_group": "I-4m2", "property": "spin–orbit splittings at the band edges", "method": {"name": "r²SCAN with spin–orbit coupling", "program": "dft", "known_error": "In our tests on 11 semiconductors with no atom heavier than tellurium, r²SCAN's split-off energies were typically 5% under the measured ones (in Carrier and Wei, arXiv:cond-mat/0403409), while its gaps are usually too narrow, and its spin splittings have had only one test against measurement (Sakano et al., arXiv:1205.3005)."}, "notes": ["The bands, and so the gap, were made self-consistent with spin–orbit coupling, with no atom moved.", "Coordinates of k are in the reciprocal axes of the conventional cell.", "The remaining notes are on the crystal's structure and ground state.", "Few compounds of Pa have been made, so a missing competing phase is likelier than usual.", "Where empty 5f levels set the gap, that in r²SCAN can be far narrower than a hybrid functional's, and we haven't tested it against measurement.", "With spin–orbit coupling a gap in r²SCAN is usually too narrow, so it needn't be nearer the real one than the gap without."], "values": {"r²SCAN_gap_without_the_coupling_eV": 5.09, "r²SCAN_gap_with_the_coupling_eV": 4.86, "valence_top_at": "Γ", "conduction_bottom_at": "zone-boundary point k = (0.5, 0, 0.5)", "valence_spin_splitting_meV": 0, "valence_spin_splitting_coefficient_α_eV_Å": "under 0.05", "conduction_spin_splitting_meV": 0, "conduction_spin_splitting_coefficient_α_eV_Å": "under 0.05"}, "structure": {"cell": {"a": 6.147, "c": 11.865}, "sites": [["Rb", "2a", 0, 0, 0], ["Rb", "2c", 0, 0.5, 0.25], ["K", "2b", 0, 0, 0.5], ["Pa", "2d", 0, 0.5, 0.75], ["F", "16j", 0.2055, 0.2896, 0.642]], "relaxed_in": "r²SCAN", "starting_structure": "a calculated one from the Alexandria database"}, "ground_state": {"method": "r²SCAN", "program": "dft", "energy_above_hull_meV_per_atom": 3, "magnetic_order": "none"}, "notes_on_the_results": {"notes": ["Without the coupling, neither edge is a threefold level that lies clear of the other bands, so no split-off energy is given.", "Spins at the valence edge: the band's two branches lie within 1 meV of each other. Near Γ they have no splitting that is linear in k, or one with a coefficient under 0.05 eV Å.", "Spins at the conduction edge: the band's two branches lie within 1 meV of each other. Near the zone-boundary point k = (0.5, 0, 0.5) they have no splitting that is linear in k, or one with a coefficient under 0.05 eV Å."]}, "run_times": {"this_property": ["r²SCAN+SOC single point with band energies (12 atoms, 75 k-points, with a search for the band edges over many further k-points): 20 s on 16 vCPUs (AMD EPYC)."]}}